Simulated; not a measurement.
{"formula": "C12H12Br2N2Zn", "space_group": "P-1", "property": "relaxed structure and formation energy", "method": {"name": "r²SCAN+rVV10", "program": "dft", "known_error": "On molecular and organic crystals with hydrogen in our tests, none with a Hubbard U, it put 14 formation energies 0.1 eV per atom below their measured enthalpies, and made volumes 5% too small, on average. Its competing phases and elements may have used one too. Put on one zero, their energies agreed within 0.13 meV per atom in nine of ten, but about one magnetic run in fifty ended in another state."}, "notes": ["The hull is built from a list of measured and predicted phases of these elements, in the same method. Most of those were relaxed by a learned potential and then loosely by DFT, which in a few left the potential's cell as it was.", "The formation energy leaves out zero-point energy, which matters with so much hydrogen.", "An organic compound can lie far above the hull and still keep, since its bonds change only over high barriers.", "The groups are judged by their atoms' distances, and leave out bonds to metals.", "A label such as N1 counts that element's sites, in the structure's order.", "The formation energy is relative to N₂ molecules, H₂ molecules, hcp Zn, graphite and solid Br₂.", "Our list of phases has no other structure of this formula, so none was compared.", "The gap in r²SCAN+rVV10 is typically 20 to 30% too narrow, by our tests."], "values": {"formation_energy_eV_per_atom": -0.154, "energy_above_hull_meV_per_atom": 161, "cohesive_energy_eV_per_atom": 4.8, "band_gap_eV": 3.75, "gap_is_direct": false, "least_direct_gap_eV": 3.78, "density_g_per_cm3": 2.05, "volume_Å3_per_atom": 11.44, "magnetic_order": "none", "covalent_groups_of_non_metals_per_formula_unit": {"C12H12N2": 1}, "dimensions_of_bonding": 1, "is_polar": false, "nearest_neighbours_Å": {"H–C": 1.08, "N–C": 1.34, "C–C": 1.38, "N–Zn": 2.02, "Zn–Br": 2.36}, "neighbours": {"N1 and N2": "2 C at 1.34 Å (118 to 119° apart) and 1 Zn at 2.02 to 2.03 Å", "H1, H2, H3, H4, H5, H6, H7, H8, H9, H10, H11 and H12": "1 C at 1.08 to 1.10 Å", "Zn": "2 N at 2.02 and 2.03 Å (111° apart) and 2 Br at 2.36 and 2.38 Å [ZnN₂Br₂ tetrahedron, angles 104 to 123°]", "C1, C4, C7 and C11": "1 H at 1.08 to 1.09 Å, 1 N at 1.34 Å and 1 C at 1.38 Å (N–C–C 122 to 123°)", "C2 and C10": "3 C at 1.39 to 1.50 Å", "C3, C5, C8 and C9": "1 H at 1.08 to 1.09 Å and 2 C at 1.38 to 1.40 Å (C–C–C 119 to 120°)", "C6 and C12": "2 H at 1.09 to 1.10 Å (106 to 107° apart) and 2 C at 1.49 to 1.54 Å (C–C–C 111 to 115°)", "Br1 and Br2": "1 Zn at 2.36 to 2.38 Å"}, "lowest_mixture_of_other_formulas": [{"formula": "Zn(NH3)2Br2", "space_group": "Pnma", "share_of_atoms": 0.379, "formation_energy_eV_per_atom": -0.655, "structure_is_by_analogy": true}, {"formula": "C", "share_of_atoms": 0.362}, {"formula": "CH4", "space_group": "I-43m", "share_of_atoms": 0.259, "formation_energy_eV_per_atom": -0.258, "structure_is_from": "the Materials Project"}], "energy_above_that_mixture_meV_per_atom": 161}, "structure": {"cell": {"a": 5.506, "b": 8.812, "c": 13.839, "alpha": 89.63, "beta": 97.52, "gamma": 94.5}, "sites": [["N", "2i", 0.1389, 0.3176, 0.1668], ["N", "2i", 0.2352, 0.6161, 0.3183], ["H", "2i", -0.0036, 0.461, 0.3784], ["H", "2i", -0.0004, 0.79, 0.7172], ["H", "2i", 0.0643, 0.7341, 0.0705], ["H", "2i", 0.1406, 0.9425, 0.5937], ["H", "2i", 0.2089, 0.3442, 0.5414], ["H", "2i", 0.251, 0.4148, 0.0421], ["H", "2i", 0.2607, 0.079, 0.5155], ["H", "2i", 0.2761, 0.9961, 0.3421], ["H", "2i", 0.3242, 0.9475, 0.8183], ["H", "2i", 0.3183, 0.0049, 0.0747], ["H", "2i", 0.4576, 0.7853, 0.2638], ["H", "2i", 0.5183, 0.8614, 0.068], ["Zn", "2i", 0.3924, 0.4498, 0.2549], ["C", "2i", 0.0199, 0.7818, 0.796], ["C", "2i", 0.0161, 0.8432, 0.4069], ["C", "2i", 0.0611, 0.3098, 0.5836], ["C", "2i", 0.053, 0.5808, 0.3717], ["C", "2i", 0.0566, 0.7511, 0.9925], ["C", "2i", 0.0921, 0.034, 0.5427], ["C", "2i", 0.1195, 0.3329, 0.0695], ["C", "2i", 0.2015, 0.8699, 0.8536], ["C", "2i", 0.2061, 0.8788, 0.3508], ["C", "2i", 0.2231, 0.8557, 0.9547], ["C", "2i", 0.3096, 0.7633, 0.3079], ["C", "2i", 0.4141, 0.9444, 0.0238], ["Br", "2i", 0.3413, 0.4258, 0.8462], ["Br", "2i", 0.4722, 0.7116, 0.614]], "relaxed_in": "r²SCAN+rVV10", "before_relaxation": {"source": "a measured one from the Crystallography Open Database", "space_group": "P-1", "cell": {"a": 5.593, "b": 8.861, "c": 14.043, "alpha": 90.21, "beta": 96.66, "gamma": 96.18}, "sites": [["N", "2i", 0.134, 0.3199, 0.1675], ["N", "2i", 0.2353, 0.6176, 0.3192], ["H", "2i", 0.0044, 0.481, 0.3794], ["H", "2i", 0.0113, 0.7903, 0.7297], ["H", "2i", 0.0687, 0.7386, 0.0546], ["H", "2i", 0.125, 0.9564, 0.5877], ["H", "2i", 0.1787, 0.3401, 0.5464], ["H", "2i", 0.2133, 0.4065, 0.0455], ["H", "2i", 0.236, 0.0783, 0.5199], ["H", "2i", 0.2626, 0.981, 0.3421], ["H", "2i", 0.3025, 0.9464, 0.8259], ["H", "2i", 0.3306, 0.004, 0.0645], ["H", "2i", 0.4329, 0.7919, 0.271], ["H", "2i", 0.4994, 0.8753, 0.0595], ["Zn", "2i", 0.3918, 0.4532, 0.2545], ["C", "2i", 0.0211, 0.781, 0.796], ["C", "2i", 0.0208, 0.8438, 0.4075], ["C", "2i", 0.0541, 0.3098, 0.5829], ["C", "2i", 0.0574, 0.583, 0.3721], ["C", "2i", 0.0609, 0.7519, 0.9886], ["C", "2i", 0.0864, 0.0352, 0.5425], ["C", "2i", 0.1088, 0.3339, 0.0719], ["C", "2i", 0.1994, 0.8743, 0.8535], ["C", "2i", 0.2068, 0.88, 0.3511], ["C", "2i", 0.2201, 0.8579, 0.9515], ["C", "2i", 0.3088, 0.7656, 0.3085], ["C", "2i", 0.4117, 0.947, 0.0212], ["Br", "2i", 0.342, 0.4198, 0.8454], ["Br", "2i", 0.477, 0.7075, 0.6192]]}}, "measured": ["Measured at an unlisted temperature: a = 5.593 Å, b = 8.861 Å, c = 14.043 Å, α = 90.21°, β = 96.66° and γ = 96.18° (Hong et al., Acta Crystallographica E, 2005; COD 2206437). The relaxed volume is 3.4% smaller. In the measured cell, the relaxed fractional coordinates put every atom but H within 0.09 Å of its measured place, and every H within 0.24 Å. A measured place of H is often rough, above all where it was found with X-rays, which hardly see H and put it too near the atom that it is bonded to."], "notes_on_the_results": {"notes": ["DFT reaches this structure both by itself and after a learned potential has taken the relaxation's first steps. No distortion of lower symmetry was looked for, except any that an order of spins or orbitals brings, so the crystal may be unstable against one.", "The strongest bonds, judged by their lengths, form chains, and the shortest contact between those is H–H at 2.34 Å. Between atoms other than H it is C–Br at 3.48 Å.", "No moments survive from a start with parallel spins.", "The band gap is indirect, from the zone-boundary point k = (0, 0.5, 0) to the zone-boundary point k = (0, 0.5, −0.5). At their nearest, the two edges' k-points lie 0.23 Å⁻¹ apart. The least direct gap lies at a point near k = (0.04, 0.46, −0.33). Here k is in the reciprocal axes of the conventional cell."]}, "run_times": {"relaxation_and_ground_state": ["The learned potential PET-MAD, first guess at the structure, which DFT may not use (58 atoms): 44 s on 4 vCPUs (AMD EPYC).", "r²SCAN+rVV10 single point, 2 runs (58 atoms, 16 k-points, spin-polarised): 16 to 22 s each on 16 vCPUs (AMD EPYC).", "r²SCAN+rVV10 relaxation, 3 runs (58 atoms): from 21 s (12 k-points, 11 steps) to 33 s (16 k-points, 12 steps) on 16 vCPUs (AMD EPYC), summing to 79 s.", "r²SCAN+rVV10 single point with band energies, 3 runs (58 atoms, 16 k-points): from 21 s (bands at 30 k-points) to 30 s (bands at 81 k-points) on 16 vCPUs (AMD EPYC), summing to 77 s.", "Together these used 55 vCPU-minutes."]}}